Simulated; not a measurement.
{"formula": "BaMgGa2Sn2", "space_group": "P-3m1", "property": "relaxed structure and formation energy", "method": {"name": "r²SCAN", "program": "dft", "known_error": "On alloys and other crystals with few anions or none in our tests, it missed measured formation enthalpies by 0.05 eV per atom and volumes by 1.5% on average. Its competing phases and elements may have used any of our builds. Put on one zero, their energies agreed within 0.13 meV per atom in nine of ten, but about one magnetic run in fifty ended in another state."}, "notes": ["A learned potential took the relaxation's first steps, and DFT finished it. No distortion of lower symmetry was looked for, except any that an order of spins or orbitals brings, so the crystal may be unstable against one.", "The values with spin–orbit coupling rest on a further run, with no atom moved. All the others leave it out.", "The hull is built from a list of measured and predicted phases of these elements, in the same method. Most of those were relaxed by a learned potential and then loosely by DFT, which in a few left the potential's cell as it was.", "The states at the Fermi level are averaged over about 0.1 eV.", "Our list of phases has no other structure of this formula, so none was compared.", "r²SCAN puts grey tin, the reference for Sn, about 0.1 eV per atom too far below white tin, the metal (against the real difference in Mehl et al., arXiv:2010.07168). So a metal's formation energy can be about 0.1 eV too high for each Sn atom, as our fit to measured intermetallics also finds, with a wide scatter. That changes its energy above the hull only where elemental Sn is a competing phase."], "values": {"formation_energy_eV_per_atom": -0.383, "energy_above_hull_meV_per_atom": 71, "cohesive_energy_eV_per_atom": 3.04, "band_gap_eV": 0.0, "states_at_fermi_level_per_eV_per_atom": 0.25, "unenhanced_sommerfeld_coefficient_mJ_per_K2_per_mol_of_atoms": 0.59, "density_g_per_cm3": 5.57, "volume_Å3_per_atom": 26.75, "magnetic_order": "none", "formation_energy_with_spin_orbit_eV_per_atom": -0.383, "band_gap_with_spin_orbit_eV": 0.0, "states_at_fermi_level_with_spin_orbit_per_eV_per_atom": 0.25, "dimensions_of_bonding": 3, "is_polar": false, "nearest_neighbours_Å": {"Ga–Sn": 2.81, "Mg–Ga": 3.04, "Ba–Sn": 3.57}, "neighbours": {"Ba": "6 Sn at 3.57 Å, 2 Mg at 3.87 Å and 6 Ga at 3.94 Å", "Mg": "6 Ga at 3.04 Å, 6 Sn at 3.29 Å and 2 Ba at 3.87 Å", "Ga": "4 Sn (1 at 2.81 and 3 at 2.88 Å), 3 Mg at 3.04 Å, 3 Ga at 3.61 Å and 3 Ba at 3.94 Å", "Sn": "4 Ga (1 at 2.81 and 3 at 2.88 Å), 3 Mg at 3.29 Å and 3 Ba at 3.57 Å"}, "lowest_mixture_of_other_formulas": [{"formula": "BaGa4", "space_group": "I4/mmm", "share_of_atoms": 0.417, "formation_energy_eV_per_atom": -0.509, "structure_is_from": "the Materials Project"}, {"formula": "BaMg4Sn3", "space_group": "P4/mmm", "share_of_atoms": 0.333, "formation_energy_eV_per_atom": -0.464, "structure_is_by_analogy": true}, {"formula": "BaSn2", "space_group": "P-3m1", "share_of_atoms": 0.125, "formation_energy_eV_per_atom": -0.696, "structure_is_from": "the Materials Project"}, {"formula": "Sn", "share_of_atoms": 0.125}], "energy_above_that_mixture_meV_per_atom": 71}, "structure": {"cell": {"a": 4.893, "c": 7.739}, "sites": [["Ba", "1a", 0, 0, 0], ["Mg", "1b", 0, 0, 0.5], ["Ga", "2d", "1/3", "2/3", 0.3547], ["Sn", "2d", "1/3", "2/3", 0.7175]], "relaxed_in": "r²SCAN", "before_relaxation": {"source": "a calculated one from the Alexandria database", "space_group": "P-3m1", "cell": {"a": 4.933, "c": 7.735}, "sites": [["Ba", "1a", 0, 0, 0], ["Mg", "1b", 0, 0, 0.5], ["Ga", "2d", "1/3", "2/3", 0.3503], ["Sn", "2d", "1/3", "2/3", 0.7203]]}}, "notes_on_the_results": {"notes": ["The formation energy is relative to bcc Ba, hcp Mg, α-Ga and grey Sn.", "No moments survive from a start with parallel spins.", "Its electrons could fill whole bands, but these overlap the next by at least 1.97 eV."]}, "run_times": {"relaxation_and_ground_state": ["The learned potential PET-MAD, first guess at the structure, which DFT may not use (6 atoms): 15 s on 4 vCPUs (AMD EPYC).", "r²SCAN single point, 4 runs (6 atoms): from 7 s (243 k-points, light settings) to 14 s (700 k-points) on 4 vCPUs (AMD EPYC), summing to 40 s.", "r²SCAN relaxation (6 atoms, 288 k-points, 6 steps): 19 s on 4 vCPUs (AMD EPYC).", "r²SCAN relaxation (6 atoms, 700 k-points, 4 steps): 9 s on 16 vCPUs (AMD EPYC).", "r²SCAN single point with band energies (6 atoms, 320 k-points, bands at 190 k-points): 15 s on 4 vCPUs (AMD EPYC).", "r²SCAN single point with density of states (6 atoms, 144 k-points, 1,152-point k-mesh for the density of states): 13 s on 4 vCPUs (AMD EPYC).", "r²SCAN+SOC single point with density of states (6 atoms, 144 k-points, 1,152-point k-mesh for the density of states): 21 s on 16 vCPUs (AMD EPYC).", "Together these used 15 vCPU-minutes."]}}